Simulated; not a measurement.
{"formula": "Fr4O5Te", "space_group": "I4", "property": "electric field gradients and quadrupole couplings", "method": {"name": "r²SCAN+rVV10", "program": "dft", "known_error": "In our tests on 74 crystals, 83 quadrupole couplings of various elements lay typically 10% from the measured ones, and within 25% four times in five, though small ones can be far off."}, "notes": ["The gradients are for atoms at rest. Vzz is the tensor's principal value of largest size. A coupling is the size of eQVzz/h, for the isotope's tabulated quadrupole moment Q (Stone, IAEA, INDC(NDS)-0833, 2021). A site's number counts its element's sites in the structure's order.", "Spin–orbit coupling is left out, which can move the gradients at and beside Te. In our tests it moved some heavy elements' by next to nothing, and Bi's in Bi₂Se₃ by over half.", "We haven't compared a gradient at Fr with measurement, so the known error doesn't cover it.", "The remaining notes are on the crystal's structure and ground state.", "Nearly all the compounds of Fr from which the hull is built are copies of like elements' compounds, so a missing competing phase is likelier than usual.", "The gap in r²SCAN+rVV10 is typically 20 to 30% too narrow, by our tests."], "caution": "Some of these results are doubtful; see the notes after them.", "values": {"sites": {"Fr": {"Vzz_1e21_V_per_m2": -28.8, "asymmetry": 0.91}, "O1": {"Vzz_1e21_V_per_m2": 12.3, "asymmetry": 0.0, "Vzz_axis": "along c (towards a neighbouring Te)", "isotope": "17O", "quadrupole_coupling_size_MHz": 7.61, "highest_NQR_line_MHz": 2.28}, "O2": {"Vzz_1e21_V_per_m2": 13.1, "asymmetry": 0.45, "Vzz_axis": "towards a neighbouring Te", "isotope": "17O", "quadrupole_coupling_size_MHz": 8.11, "highest_NQR_line_MHz": 2.34}, "Te": {"Vzz_1e21_V_per_m2": 5.12, "asymmetry": 0.0}}}, "structure": {"cell": {"a": 8.985, "c": 6.07}, "sites": [["Fr", "8c", 0.0965, 0.301, 0], ["O", "2a", 0, 0, 0.1582], ["O", "8c", 0.0725, 0.1967, 0.5242], ["Te", "2a", 0, 0, 0.4648]], "relaxed_in": "r²SCAN+rVV10", "starting_structure": "a guess, made by putting other elements into another crystal's structure, with its cell estimated from like compounds, by learned potentials and a fit to DFT's volumes"}, "ground_state": {"method": "r²SCAN+rVV10", "program": "dft", "energy_above_hull_meV_per_atom": 0, "magnetic_order": "none"}, "notes_on_the_results": {"notes": ["By Löwdin's projections, O1's p orbital along the axis of Vzz holds 1.51 electrons, and the two across it 1.85 each on average; O2's p orbital along the axis of Vzz holds 1.49 electrons, and the two across it 1.85 each on average. These counts move charge from anions to cations, so they compare only between sites with like neighbours, and to about 0.03 electron. In our tests such counts followed large changes of a gradient, but not always those of about 10%.", "Where the asymmetry is near 1, Vzz's sign and axis say little."]}, "run_times": {"this_property": ["r²SCAN+rVV10 single point with electric field gradients (10 atoms, 192 k-points): 67 s on 4 vCPUs (Intel Xeon).", "r²SCAN+rVV10 single point (10 atoms, 192 k-points): 81 s on 4 vCPUs (Intel Xeon).", "Together these used 9.9 vCPU-minutes."]}}